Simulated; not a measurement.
{"formula": "CrP2O8", "space_group": "C2/c", "property": "magnetic ordering temperature, exchange couplings and magnons", "method": {"name": "r²SCAN fit to collinear orders' energies, with a classical Monte Carlo", "program": "The DFT code and UppASD 6.0.2", "known_error": "On insulators in our tests, it came within a quarter of the measured ordering temperature for 8 of 17, and was mostly too high."}, "notes": ["These values belong to the calculated collinear order, which may well not be the real one, and another order would have others.", "The couplings are from the energies of collinear orders, with the relaxed crystal held. 14 runs were made, in cells of up to 44 atoms. The k-meshes have 36 to 72 points.", "The Curie–Weiss temperature is much rougher than an ordering temperature, and can have the wrong sign where couplings compete.", "A coupling's neighbours are the number of such pairs that an atom of its first site has, on average.", "With the same couplings, quantum spins S would have mean-field and Curie–Weiss temperatures (S + 1)/S times as large as these classical ones.", "For Cr, Mn, Fe and Ni, r²SCAN's couplings are about 1.2 to 2.2 times too strong (judging by Alaei et al., arXiv:2504.15764). Classical spins order too low, which partly hides that in the temperature.", "The remaining notes are on the crystal's structure and ground state.", "r²SCAN can choose the wrong magnetic order, or give one to a crystal that really has none."], "caution": "Some of these results are doubtful; see the notes after them.", "values": {"curie_temperature_K": 62, "mean_field_temperature_K": 121, "curie_weiss_temperature_K": 121, "model_keeps_the_order": true, "magnon_bandwidth_meV": 59, "spin_wave_stiffness_meV_Å2": 66, "exchange_stiffness_pJ_per_m": 0.37, "mean_spins_with_what_they_induce_μB": {"Cr": 2.0}, "chief_couplings": [{"pair": "Cr–Cr", "distance_Å": 4.85, "neighbours": 2, "J_meV": 11.1}, {"pair": "Cr–Cr", "distance_Å": 5.1, "neighbours": 2, "J_meV": 3.4}, {"pair": "Cr–Cr", "distance_Å": 5.1, "neighbours": 2, "J_meV": 0.9}, {"pair": "Cr–Cr", "distance_Å": 6.75, "neighbours": 2, "J_meV": 0.02}, {"pair": "Cr–Cr", "distance_Å": 7.36, "neighbours": 4, "J_meV": 0.04}, {"pair": "Cr–Cr", "distance_Å": 8.31, "neighbours": 4, "J_meV": 0.08}]}, "structure": {"cell": {"a": 8.979, "b": 4.853, "c": 13.502, "beta": 106.74}, "sites": [["Cr", "4a", 0, 0, 0], ["P", "8f", 0.1267, 0.4645, 0.3896], ["O", "8f", 0.0302, 0.2052, 0.39], ["O", "8f", 0.0868, 0.3114, 0.9551], ["O", "8f", 0.0854, 0.4318, 0.7707], ["O", "8f", 0.2028, 0.0998, 0.5876]], "relaxed_in": "r²SCAN", "starting_structure": "a calculated one from the Alexandria database"}, "ground_state": {"method": "r²SCAN", "program": "dft", "energy_above_hull_meV_per_atom": 139, "magnetic_order": "ferromagnetic", "kind_of_order_is_decided_in_this_method": false}, "notes_on_the_results": {"notes": ["They are fitted to E = −Σ J e·e over pairs of unit vectors, so a positive J favours parallel spins. There are 6 couplings, out to 8.3 Å, which take in those of longer bonds. The fit misses the energies by 0.00 meV per spin, where those energies span 27 meV per spin.", "All of one atom's couplings add up to: Cr +31.4 meV.", "In the model this order is stable against every small turn, so no spiral, canting or other order lies lower.", "In one direction its order has next to no stiffness, since its layers or chains are hardly coupled or since couplings cancel, and a lone layer or chain of such spins never quite orders. So the Monte Carlo's figure is only an estimate: the temperature at which the order spreads across the finite sample that was simulated, or across one of its layers. Whether and where the real crystal orders would depend on its anisotropy and on quantum fluctuations, which are left out.", "The magnons are from linear spin-wave theory without anisotropy. Their stiffness is the geometric mean of three principal values that run from 11 to 290 meV Å².", "The remaining notes are on the crystal's structure and ground state.", "The magnetic order is undecided, since the lowest states are too close to rank with confidence.", "Without a U, the gap in r²SCAN of a compound with moments on an open d shell can be several times too narrow."]}, "run_times": {"this_property": ["r²SCAN single point, 14 runs (spin-polarised): from 13 s (22 atoms, 72 k-points) to 36 s (44 atoms, 36 k-points) on 16 vCPUs (AMD EPYC), summing to 5.1 min.", "UppASD, classical Heisenberg Monte Carlo temperature scan with the model's ground state and spin waves (2 spins and 16 couplings per cell, supercells of some thousands of spins): 25 s on 16 vCPUs (AMD EPYC).", "Together these used 88 vCPU-minutes."]}}